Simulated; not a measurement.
{"formula": "VO(PO4)", "space_group": "P4/n", "property": "pair of antisites", "of": {"defect": "O and P on each other's sites", "ends_as": "another defect, in which an exchanged atom lies far from the site that it was given", "charge": 0}, "method": {"name": "r²SCAN+rVV10 supercell, relaxed in a fixed cell", "program": "dft", "known_error": "It wasn't checked against measurement; in our tests larger cells changed it by up to 0.52 eV, and may change it by more where the two atoms aren't neighbours or leave their sites."}, "notes": ["Two nearby atoms of unlike elements, from among O and P, were exchanged in a supercell of 112 atoms that repeats every 12.0 Å, and all atoms were relaxed in the fixed cell.", "Only the neutral defect was calculated, though in a crystal with a gap a charged one may cost less.", "An element's sites are numbered in the order in which the structure lists them.", "The remaining notes are on the crystal's structure and ground state.", "In our tests on thirteen oxides of pentavalent V, the gap in r²SCAN was from 13% narrower than the measured one to 30% wider, and more often wider."], "caution": "Some of these results are doubtful; see the notes after them.", "values": {"energy_to_exchange_two_nearby_atoms_eV": 7.96}, "structure": {"origin_choice": 2, "cell": {"a": 6.006, "c": 4.243}, "sites": [["V", "2c", 0.25, 0.25, 0.2957], ["P", "2a", 0.25, 0.75, 0], ["O", "2c", 0.25, 0.25, 0.667], ["O", "8g", 0.05, 0.6961, 0.7903]], "relaxed_in": "r²SCAN+rVV10", "starting_structure": "a calculated one from the Materials Project"}, "ground_state": {"method": "r²SCAN+rVV10", "program": "dft", "energy_above_hull_meV_per_atom": 0, "magnetic_order": "none"}, "notes_on_the_results": {"notes": ["Those differ slightly, which adds to the error of any difference between the runs, and can by itself fail a check.", "The cheapest pair is O1–P (4.13 Å), whose exchange takes 7.96 eV.", "The exchanged P ends 1.4 Å and the exchanged O ends 1.2 Å from the site that it was given, so the energy is that of what the swap turns into, and not of a plain pair of antisites. The distances that shorten by 0.4 Å or more, to under 3.6 Å, are 1 O–V from 4.14 to 1.73 Å, 1 O–V from 3.64 to 1.74 Å, 1 O–V from 3.25 to 1.79 Å, 2 O–P from 2.67 to 1.60 Å, 1 O–P from 2.67 to 1.68 Å, 2 V–V from 4.93 to 3.42 Å and 28 more, which may include new bonds. In all, 1 V, 2 O and 1 P move by 0.9 to 2.4 Å.", "The crystal's gap in r²SCAN+rVV10 is 2.33 eV, and the swap leaves 4.0 electrons in it, about 0.8 eV above the valence band. Further filled levels lie up to about 0.1 eV above the valence band.", "A learned potential (PET-OMat) gave DFT its first guesses, and found no other low minimum by pushing the atoms around this pair, leaving aside any in which it goes back. Also relaxed: O2–P (1.53 Å), 0.91 eV higher; O2–P (3.35 Å), 1.81 eV higher; O1–P (3.32 Å), 2.43 eV higher. A further pair was relaxed only with that potential, which puts O2–P (3.58 Å) higher, though it can misrank them. The relaxation kept any symmetry that the pair has, which may be all that stops its atoms from going back."]}, "run_times": {"this_property": ["The learned potential PET-OMat, relaxations of a supercell with an antisite pair, 2 runs (112 atoms): 2.0 min (2 defect positions) and 3.6 min (3 defect positions) on 16 vCPUs.", "r²SCAN+rVV10 relaxation in a fixed cell, 8 runs (112 atoms, 2×2×2 k-mesh): from 30 s (6 steps) to 6.3 min (26 steps) on 16 vCPUs, summing to 17 min.", "r²SCAN+rVV10 single point, 10 runs (112 atoms): from 28 s to 2.4 min (both of those: 2×2×2 k-mesh, spin-polarised) on 16 vCPUs, summing to 9.5 min.", "r²SCAN+rVV10 single point, 2 runs (14 atoms): 11 s (64 k-points) and 13 s (128 k-points) on 4 vCPUs (Intel Xeon).", "r²SCAN+rVV10 single point (112 atoms, 2×2×2 k-mesh, spin-polarised): 2.5 min on 16 vCPUs (AMD EPYC).", "Together these used 9.4 vCPU-hours.", "Its runs, timed or not, include those on the perfect crystal."]}}